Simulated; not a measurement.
{"pair": "B–Pb", "atomic_numbers": [5, 82], "series": ["Short-range repulsion between B and another atom", "Short-range repulsion between Pb and another atom"], "about": "The energy of two neutral atoms as they're pushed together, over that of the separate atoms in the same method. It sets how an ion scatters and slows in plasma etching, sputtering and implantation. Each value is that of the lowest electronic state found with the nuclei at rest. A real collision can be too fast to stay in that state, and can eject electrons, and in a solid the neighbours change the last few eV.", "method": "All-electron calculations in PySCF, spin-unrestricted, with scalar relativity (spin-free X2C), Gaussian nuclei, density fitting and no spin–orbit coupling. The basis is Dyall's uncontracted all-electron triple-zeta one, to which we added even-tempered diffuse functions, and d and f functions in its gaps. It has no counterpoise correction. Of the functionals, r²SCAN is the main one, and only ωB97M-V has a term for dispersion.", "search": "At each distance r²SCAN searched the spins and the numbers of filled σ, π, δ and φ orbitals, in the like double-zeta basis, with real orbitals and the symmetry C2v. It moved one electron at a time, tried the neighbouring distances' configurations and orbitals, and tried opposite spins on the two atoms. The other methods ranked up to twelve of its configurations within 2 eV of its lowest, in that basis. Its own lowest few and each of theirs were then run in the triple-zeta basis, where each method gives its lowest. They all start from r²SCAN's orbitals, so they can miss a state that it puts higher or lacks, as where Hartree–Fock would part the two spins further, or slide into another of the same symmetry. No solution's stability was tested, so one may be a saddle point, and too high. For each free atom, up to eight within 2 eV were run in every method. A d-block atom was also run from every high-spin filling of its s and d orbitals, and of their hybrids. Under about 100 eV, Hartree–Fock then made a like search of its own for the pair, and gives the lower of its two results. MP2 and CCSD(T) weren't run on that search's states.", "correlated_methods": "CCSD(T) is unrestricted MP2 in the triple-zeta basis, plus the difference between CCSD(T) and MP2 in the double-zeta one, without its highest empty orbitals. For the pair it's the lowest over the configurations that are lowest in r²SCAN, ωB97M-V or MP2. A run with an amplitude over 0.6 has broken down, and isn't counted, for the pair or for an atom. CCSD(T) also needs the same Hartree–Fock determinant in both bases. So under 100 eV it isn't given where a jump in the difference between their MP2 correlation energies suggests otherwise, as at about 0.2% of points. MP2 and CCSD(T) correlate the outer 23 of the 87 electrons, and are given only at distances where a gap still lies between those and the rest. In MP2 tests of four heavy pairs that freeze shallow shells, that raised the repulsion by up to 4% at 20 to 110 eV, and by up to 16% at a few eV.", "formulas": "ZBL, Kr–C and Molière aren't calculations of this pair. They're the general screened Coulomb formulas that simulators of sputtering and implantation use, with the last two on Firsov's screening length, as in SDTrimSP's manual (Mutzke et al., report IPP 2019-02).", "numerical_checks": "A sample of 89 pairs was searched again, about twice as widely. Atoms with open d shells are the hardest to search, and there is one such atom in 39 of those pairs, and two in 14. Of the sample's 1845 distances, the second search was over 0.05 eV lower at 5 (at worst by 0.08 eV, for Mg–La at 2.2 Å, or 4% of its energy of 2.11 eV), and the first at 4 (at worst by 0.12 eV, for Br–Zr at 2 Å, or 7.1% of its energy of -1.67 eV). At 24 test geometries of 12 pairs, a much finer grid, exact integrals on the same density, and dropping fewer nearly dependent functions each moved r²SCAN's repulsion by at most 0.004 eV, and at most 0.7%.", "lab_check": "This sort of pair hasn't been checked against measurements, which we have only for pairs of noble gases. Pairs of noble gases missed our check against 26 curves of 14 pairs, which were fitted to the scattering of fast beams between 1954 and 1974, and mostly come from one review (Leonas, Sov. Phys. Usp. 15, 266 (1973)). At the middles of those curves, from 0.4 to 78 eV, r²SCAN's closest approach is off by a mean 5.4% (the mark was 5%, the signed mean is +3.7% and the worst 13%), CCSD(T)'s by 5.4% and the ZBL formula's by 9.7%. In its changes between pairs, of a mean 0.61 Å, r²SCAN is off by 21% (the mark was a third), with the right sign in 219 of the 222 over 0.1 Å.", "doubts": ["All the methods lack spin–orbit coupling, which is strong in Pb. In rough tests of six pairs with W, Pt, Pb or Bi (smeared r²SCAN without spin, in the double-zeta basis), it raised the repulsion by 8 to 48% at 2 to 5 eV, and moved it by up to 5% near 35 eV, and by at most 0.6% over 200 eV. So the last few eV are probably too low, and the free atom's spin needn't be the real one's."], "free_atoms_in_r²SCAN": {"B": {"spin": 1, "highest_filled_level_eV": -4.58}, "Pb": {"spin": 2, "highest_filled_level_eV": -4.2}}, "energies_eV": [{"distance_Å": 0.2, "r²SCAN": 6523.5, "LDA": 6517.5, "PBE0": 6522.0, "ωB97M-V": 6523.0, "Hartree–Fock": 6523.0, "ZBL": 7385.7, "Kr–C": 6823.1, "Molière": 6655.3}, {"distance_Å": 0.25, "r²SCAN": 4059.8, "LDA": 4053.2, "PBE0": 4058.8, "ωB97M-V": 4060.2, "Hartree–Fock": 4062.1, "ZBL": 4561.7, "Kr–C": 4206.4, "Molière": 4210.2}, {"distance_Å": 0.3, "r²SCAN": 2679.2, "LDA": 2672.9, "PBE0": 2678.7, "ωB97M-V": 2679.8, "Hartree–Fock": 2683.3, "MP2": 2680.4, "CCSD(T)": 2681.1, "ZBL": 2981.6, "Kr–C": 2745.3, "Molière": 2845.6}, {"distance_Å": 0.35, "r²SCAN": 1824.6, "LDA": 1819.3, "PBE0": 1824.3, "ωB97M-V": 1825.0, "Hartree–Fock": 1828.1, "MP2": 1825.7, "CCSD(T)": 1826.2, "ZBL": 2032.4, "Kr–C": 1865.8, "Molière": 2012.8}, {"distance_Å": 0.4, "r²SCAN": 1282.9, "LDA": 1278.1, "PBE0": 1282.6, "ωB97M-V": 1283.3, "Hartree–Fock": 1286.0, "MP2": 1283.8, "CCSD(T)": 1284.2, "ZBL": 1431.6, "Kr–C": 1307.9, "Molière": 1470.0}, {"distance_Å": 0.45, "r²SCAN": 930.9, "LDA": 926.4, "PBE0": 930.7, "ωB97M-V": 931.3, "Hartree–Fock": 934.0, "MP2": 931.8, "CCSD(T)": 932.2, "ZBL": 1035.5, "Kr–C": 939.9, "Molière": 1098.6}, {"distance_Å": 0.5, "r²SCAN": 692.9, "LDA": 688.5, "PBE0": 692.7, "ωB97M-V": 693.3, "Hartree–Fock": 696.2, "MP2": 693.9, "CCSD(T)": 694.4, "ZBL": 765.4, "Kr–C": 689.5, "Molière": 835.2}, {"distance_Å": 0.6, "r²SCAN": 398.5, "LDA": 394.6, "PBE0": 398.3, "ωB97M-V": 398.8, "Hartree–Fock": 402.0, "MP2": 399.5, "CCSD(T)": 400.0, "ZBL": 440.3, "Kr–C": 390.0, "Molière": 500.4}, {"distance_Å": 0.7, "r²SCAN": 234.8, "LDA": 231.5, "PBE0": 234.6, "ωB97M-V": 234.9, "Hartree–Fock": 237.6, "MP2": 235.3, "CCSD(T)": 235.8, "ZBL": 266.7, "Kr–C": 232.4, "Molière": 309.8}, {"distance_Å": 0.8, "r²SCAN": 142.3, "LDA": 139.6, "PBE0": 142.2, "ωB97M-V": 142.4, "Hartree–Fock": 144.9, "MP2": 142.5, "CCSD(T)": 143.1, "ZBL": 168.0, "Kr–C": 143.9, "Molière": 196.2}, {"distance_Å": 0.9, "r²SCAN": 88.76, "LDA": 86.44, "PBE0": 88.71, "ωB97M-V": 88.83, "Hartree–Fock": 91.3, "MP2": 88.79, "CCSD(T)": 89.4, "ZBL": 109.0, "Kr–C": 91.81, "Molière": 126.3}, {"distance_Å": 1.0, "r²SCAN": 56.58, "LDA": 54.54, "PBE0": 56.6, "ωB97M-V": 56.7, "Hartree–Fock": 59.22, "MP2": 56.5, "CCSD(T)": 57.14, "ZBL": 72.43, "Kr–C": 59.89, "Molière": 82.33}, {"distance_Å": 1.1, "r²SCAN": 36.42, "LDA": 34.59, "PBE0": 36.49, "ωB97M-V": 36.6, "Hartree–Fock": 39.17, "MP2": 36.28, "CCSD(T)": 36.92, "ZBL": 49.13, "Kr–C": 39.74, "Molière": 54.22}, {"distance_Å": 1.2, "r²SCAN": 23.33, "LDA": 21.66, "PBE0": 23.44, "ωB97M-V": 23.59, "Hartree–Fock": 26.17, "MP2": 23.15, "CCSD(T)": 23.78, "ZBL": 33.93, "Kr–C": 26.73, "Molière": 36.01}, {"distance_Å": 1.3, "r²SCAN": 14.62, "LDA": 13.09, "PBE0": 14.75, "ωB97M-V": 14.94, "Hartree–Fock": 17.48, "MP2": 14.51, "CCSD(T)": 15.04, "ZBL": 23.8, "Kr–C": 18.16, "Molière": 24.08}, {"distance_Å": 1.4, "r²SCAN": 8.742, "LDA": 7.332, "PBE0": 8.893, "ωB97M-V": 9.124, "Hartree–Fock": 11.54, "MP2": 8.555, "CCSD(T)": 9.09, "ZBL": 16.95, "Kr–C": 12.45, "Molière": 16.2}, {"distance_Å": 1.5, "r²SCAN": 4.782, "LDA": 3.476, "PBE0": 4.939, "ωB97M-V": 5.201, "Hartree–Fock": 7.441, "MP2": 4.619, "CCSD(T)": 5.077, "ZBL": 12.23, "Kr–C": 8.587, "Molière": 10.95}, {"distance_Å": 1.6, "r²SCAN": 2.145, "LDA": 0.926, "PBE0": 2.299, "ωB97M-V": 2.582, "Hartree–Fock": 4.52, "MP2": 2.015, "CCSD(T)": 2.396, "ZBL": 8.937, "Kr–C": 5.957, "Molière": 7.441}, {"distance_Å": 1.8, "r²SCAN": -0.811, "LDA": -1.723, "PBE0": -0.694, "ωB97M-V": -0.403, "Hartree–Fock": 0.704, "MP2": -0.713, "CCSD(T)": -0.449, "ZBL": 4.934, "Kr–C": 2.906, "Molière": 3.472}, {"distance_Å": 2.0, "r²SCAN": -2.306, "LDA": -3.02, "PBE0": -2.164, "ωB97M-V": -1.842, "Hartree–Fock": -0.818, "MP2": -2.019, "CCSD(T)": -1.851, "ZBL": 2.832, "Kr–C": 1.437, "Molière": 1.64}], "closest_approach": {"about": "The turning point of a head-on collision with that energy in the centre-of-mass frame, by interpolating each method's energies.", "values": [{"energy_eV": 1, "distance_Å": {"r²SCAN": 1.661, "LDA": 1.596, "PBE0": 1.669, "ωB97M-V": 1.687, "Hartree–Fock": 1.776, "MP2": 1.657, "CCSD(T)": 1.679, "ZBL": 2.408, "Kr–C": 2.104, "Molière": 2.133}, "formulas'_errors_in_%_of_r²SCAN's_distance": {"ZBL": 45.0, "Kr–C": 26.7, "Molière": 28.4}, "of_the_methods_but_Hartree–Fock": {"spread_in_%_of_r²SCAN's_distance": 5.5, "against_ZBL": "all stop the atoms closer together"}}, {"energy_eV": 3, "distance_Å": {"r²SCAN": 1.563, "LDA": 1.516, "PBE0": 1.569, "ωB97M-V": 1.581, "Hartree–Fock": 1.662, "MP2": 1.557, "CCSD(T)": 1.573, "ZBL": 1.979, "Kr–C": 1.791, "Molière": 1.839}, "formulas'_errors_in_%_of_r²SCAN's_distance": {"ZBL": 26.6, "Kr–C": 14.6, "Molière": 17.7}, "of_the_methods_but_Hartree–Fock": {"spread_in_%_of_r²SCAN's_distance": 4.2, "against_ZBL": "all stop the atoms closer together"}}, {"energy_eV": 10, "distance_Å": {"r²SCAN": 1.375, "LDA": 1.349, "PBE0": 1.378, "ωB97M-V": 1.382, "Hartree–Fock": 1.434, "MP2": 1.372, "CCSD(T)": 1.382, "ZBL": 1.564, "Kr–C": 1.459, "Molière": 1.523}, "formulas'_errors_in_%_of_r²SCAN's_distance": {"ZBL": 13.7, "Kr–C": 6.1, "Molière": 10.8}, "of_the_methods_but_Hartree–Fock": {"spread_in_%_of_r²SCAN's_distance": 2.4, "against_ZBL": "all stop the atoms closer together"}}, {"energy_eV": 30, "distance_Å": {"r²SCAN": 1.144, "LDA": 1.131, "PBE0": 1.145, "ωB97M-V": 1.146, "Hartree–Fock": 1.166, "MP2": 1.143, "CCSD(T)": 1.147, "ZBL": 1.234, "Kr–C": 1.171, "Molière": 1.245}, "formulas'_errors_in_%_of_r²SCAN's_distance": {"ZBL": 7.9, "Kr–C": 2.3, "Molière": 8.9}, "of_the_methods_but_Hartree–Fock": {"spread_in_%_of_r²SCAN's_distance": 1.4, "against_ZBL": "all stop the atoms closer together"}}, {"energy_eV": 100, "distance_Å": {"r²SCAN": 0.874, "LDA": 0.869, "PBE0": 0.874, "ωB97M-V": 0.874, "Hartree–Fock": 0.88, "MP2": 0.874, "CCSD(T)": 0.876, "ZBL": 0.921, "Kr–C": 0.881, "Molière": 0.954}, "formulas'_errors_in_%_of_r²SCAN's_distance": {"ZBL": 5.3, "Kr–C": 0.7, "Molière": 9.2}, "of_the_methods_but_Hartree–Fock": {"spread_in_%_of_r²SCAN's_distance": 0.8, "against_ZBL": "all stop the atoms closer together"}}, {"energy_eV": 300, "distance_Å": {"r²SCAN": 0.653, "LDA": 0.651, "PBE0": 0.653, "ωB97M-V": 0.653, "Hartree–Fock": 0.655, "MP2": 0.653, "CCSD(T)": 0.654, "ZBL": 0.676, "Kr–C": 0.65, "Molière": 0.707}, "formulas'_errors_in_%_of_r²SCAN's_distance": {"ZBL": 3.5, "Kr–C": -0.5, "Molière": 8.2}, "of_the_methods_but_Hartree–Fock": {"spread_in_%_of_r²SCAN's_distance": 0.5, "against_ZBL": "all stop the atoms closer together"}}, {"energy_eV": 1000, "distance_Å": {"r²SCAN": 0.4385, "LDA": 0.4377, "PBE0": 0.4384, "ωB97M-V": 0.4385, "Hartree–Fock": 0.4389, "MP2": 0.4386, "CCSD(T)": 0.4387, "ZBL": 0.4556, "Kr–C": 0.4404, "Molière": 0.4669}, "formulas'_errors_in_%_of_r²SCAN's_distance": {"ZBL": 3.9, "Kr–C": 0.4, "Molière": 6.5}, "of_the_methods_but_Hartree–Fock": {"spread_in_%_of_r²SCAN's_distance": 0.2, "against_ZBL": "all stop the atoms closer together"}}, {"energy_eV": 3000, "distance_Å": {"r²SCAN": 0.2859, "LDA": 0.2856, "PBE0": 0.2859, "ωB97M-V": 0.2859, "Hartree–Fock": 0.2861, "ZBL": 0.2992, "Kr–C": 0.2891, "Molière": 0.2929}, "formulas'_errors_in_%_of_r²SCAN's_distance": {"ZBL": 4.7, "Kr–C": 1.1, "Molière": 2.4}, "of_the_methods_but_Hartree–Fock": {"spread_in_%_of_r²SCAN's_distance": 0.1, "against_ZBL": "all stop the atoms closer together"}}]}, "momentum_transfer_cross_section": {"about": "The classical scattering integral of 1 − cos θ over the impact area, at that energy in the centre-of-mass frame, by our own quadrature. A calculated curve counts only where it's positive, so the pair's attraction is left out. The nuclear stopping is the energy that the moving atom loses to one at rest, integrated over the impact area, and so is that area times half its loss in a head-on collision. It's for the elements' mean masses, and leaves out electronic stopping.", "values": [{"energy_eV": 100, "area_Å²": {"r²SCAN": 2.89, "LDA": 2.85, "PBE0": 2.88, "ωB97M-V": 2.88, "Hartree–Fock": 2.94, "MP2": 2.88, "CCSD(T)": 2.9, "ZBL": 3.2, "Kr–C": 2.92, "Molière": 3.39}, "formulas'_errors_in_%_of_r²SCAN's_area": {"ZBL": 11.0, "Kr–C": 1.3, "Molière": 17.6}, "nuclear_stopping": {"B on Pb": {"energy_in_the_laboratory_eV": 105, "eV_Å²": {"r²SCAN": 28.6, "ZBL": 31.7}}, "Pb on B": {"energy_in_the_laboratory_eV": 2017, "eV_Å²": {"r²SCAN": 548.0, "ZBL": 609.0}}}}, {"energy_eV": 300, "area_Å²": {"r²SCAN": 1.66, "LDA": 1.65, "PBE0": 1.66, "ωB97M-V": 1.66, "Hartree–Fock": 1.67, "MP2": 1.66, "CCSD(T)": 1.66, "ZBL": 1.79, "Kr–C": 1.65, "Molière": 1.96}, "formulas'_errors_in_%_of_r²SCAN's_area": {"ZBL": 7.9, "Kr–C": -0.6, "Molière": 18.0}, "nuclear_stopping": {"B on Pb": {"energy_in_the_laboratory_eV": 316, "eV_Å²": {"r²SCAN": 49.3, "ZBL": 53.2}}, "Pb on B": {"energy_in_the_laboratory_eV": 6050, "eV_Å²": {"r²SCAN": 945.0, "ZBL": 1020.0}}}}, {"energy_eV": 1000, "area_Å²": {"r²SCAN": 0.801, "LDA": 0.797, "PBE0": 0.8, "ωB97M-V": 0.801, "Hartree–Fock": 0.803, "MP2": 0.802, "CCSD(T)": 0.802, "ZBL": 0.854, "Kr–C": 0.795, "Molière": 0.921}, "formulas'_errors_in_%_of_r²SCAN's_area": {"ZBL": 6.6, "Kr–C": -0.7, "Molière": 15.1}, "nuclear_stopping": {"B on Pb": {"energy_in_the_laboratory_eV": 1052, "eV_Å²": {"r²SCAN": 79.4, "ZBL": 84.7}}, "Pb on B": {"energy_in_the_laboratory_eV": 20167, "eV_Å²": {"r²SCAN": 1520.0, "ZBL": 1620.0}}}}, {"energy_eV": 3000, "area_Å²": {"r²SCAN": 0.36, "LDA": 0.359, "PBE0": 0.36, "ωB97M-V": 0.36, "Hartree–Fock": 0.36, "ZBL": 0.39, "Kr–C": 0.365, "Molière": 0.393}, "formulas'_errors_in_%_of_r²SCAN's_area": {"ZBL": 8.4, "Kr–C": 1.4, "Molière": 9.2}, "nuclear_stopping": {"B on Pb": {"energy_in_the_laboratory_eV": 3157, "eV_Å²": {"r²SCAN": 107.0, "ZBL": 116.0}}, "Pb on B": {"energy_in_the_laboratory_eV": 60502, "eV_Å²": {"r²SCAN": 2050.0, "ZBL": 2220.0}}}}]}, "electronic_states": {"about": "In r²SCAN. The screening is the energy as a share of the bare nuclei's repulsion. The spin is the excess of electrons with one spin over those with the other, or 2S. Where S² is well over S(S + 1), the determinant mixes several spin states, and its spin needn't be the true ground state's. Other methods' spins are given where their lowest configuration's differs. A dipole is positive if the second atom's end is. The next configuration's energy is over the lowest's, and is given only where one that was run lies within 1 eV. It has to differ in its numbers of σ, π, δ or φ electrons, or of doubly filled orbitals.", "values": [{"distance_Å": 0.2, "screening": 0.221, "electrons": "31 σ, 36 π, 16 δ, 4 φ", "spin": 1, "S²": 0.75, "highest_filled_level_eV": -2.31, "dipole_D": 2.6, "starts_tried": 7}, {"distance_Å": 0.25, "screening": 0.172, "electrons": "31 σ, 36 π, 16 δ, 4 φ", "spin": 1, "S²": 0.75, "highest_filled_level_eV": -2.4, "dipole_D": 3.21, "starts_tried": 8}, {"distance_Å": 0.3, "screening": 0.136, "electrons": "31 σ, 36 π, 16 δ, 4 φ", "spin": 1, "S²": 0.76, "highest_filled_level_eV": -2.89, "dipole_D": 1.98, "starts_tried": 6}, {"distance_Å": 0.35, "screening": 0.108, "electrons": "31 σ, 36 π, 16 δ, 4 φ", "spin": 1, "S²": 0.76, "highest_filled_level_eV": -3.67, "dipole_D": 0.45, "starts_tried": 5}, {"distance_Å": 0.4, "screening": 0.0869, "electrons": "31 σ, 36 π, 16 δ, 4 φ", "spin": 1, "S²": 0.75, "highest_filled_level_eV": -4.17, "dipole_D": -0.67, "starts_tried": 5}, {"distance_Å": 0.45, "screening": 0.071, "electrons": "31 σ, 36 π, 16 δ, 4 φ", "spin": 1, "S²": 0.75, "highest_filled_level_eV": -4.99, "dipole_D": -1.32, "starts_tried": 6}, {"distance_Å": 0.5, "screening": 0.0587, "electrons": "31 σ, 36 π, 16 δ, 4 φ", "spin": 1, "S²": 0.75, "highest_filled_level_eV": -6.6, "dipole_D": -1.08, "starts_tried": 6}, {"distance_Å": 0.6, "screening": 0.0405, "electrons": "32 σ, 35 π, 16 δ, 4 φ", "spin": 1, "S²": 0.76, "highest_filled_level_eV": -5.64, "dipole_D": -1.67, "starts_tried": 6}, {"distance_Å": 0.7, "screening": 0.0278, "electrons": "32 σ, 35 π, 16 δ, 4 φ", "spin": 1, "S²": 0.76, "highest_filled_level_eV": -5.59, "dipole_D": -0.74, "starts_tried": 6}, {"distance_Å": 0.8, "screening": 0.0193, "electrons": "32 σ, 35 π, 16 δ, 4 φ", "spin": 1, "S²": 0.75, "highest_filled_level_eV": -5.72, "dipole_D": -0.14, "starts_tried": 6}, {"distance_Å": 0.9, "screening": 0.0135, "electrons": "32 σ, 35 π, 16 δ, 4 φ", "spin": 1, "S²": 0.75, "highest_filled_level_eV": -5.86, "dipole_D": 0.42, "starts_tried": 6}, {"distance_Å": 1.0, "screening": 0.00958, "electrons": "32 σ, 35 π, 16 δ, 4 φ", "spin": 1, "S²": 0.75, "highest_filled_level_eV": -5.96, "dipole_D": 0.91, "starts_tried": 6}, {"distance_Å": 1.1, "screening": 0.00679, "electrons": "32 σ, 35 π, 16 δ, 4 φ", "spin": 1, "S²": 0.76, "highest_filled_level_eV": -5.99, "dipole_D": 1.24, "starts_tried": 6}, {"distance_Å": 1.2, "screening": 0.00474, "electrons": "32 σ, 35 π, 16 δ, 4 φ", "spin": 1, "S²": 0.76, "highest_filled_level_eV": -5.94, "dipole_D": 1.41, "starts_tried": 6}, {"distance_Å": 1.3, "screening": 0.00322, "electrons": "32 σ, 35 π, 16 δ, 4 φ", "spin": 1, "S²": 0.76, "highest_filled_level_eV": -5.82, "dipole_D": 1.46, "starts_tried": 9}, {"distance_Å": 1.4, "screening": 0.00207, "electrons": "32 σ, 35 π, 16 δ, 4 φ", "spin": 1, "S²": 0.76, "highest_filled_level_eV": -5.66, "dipole_D": 1.43, "starts_tried": 10}, {"distance_Å": 1.5, "screening": 0.00122, "electrons": "32 σ, 35 π, 16 δ, 4 φ", "spin": 1, "S²": 0.76, "highest_filled_level_eV": -5.48, "dipole_D": 1.39, "starts_tried": 11}, {"distance_Å": 1.6, "screening": 0.000581, "electrons": "32 σ, 35 π, 16 δ, 4 φ", "spin": 1, "S²": 0.76, "highest_filled_level_eV": -5.29, "dipole_D": 1.37, "spin_in_other_methods": {"Hartree–Fock": 3}, "next_configuration_eV": 0.67, "starts_tried": 11}, {"distance_Å": 1.8, "screening": -0.000247, "electrons": "33 σ, 34 π, 16 δ, 4 φ", "spin": 3, "S²": 3.75, "highest_filled_level_eV": -4.9, "dipole_D": 1.11, "spin_in_other_methods": {"LDA": 1, "MP2": 1, "CCSD(T)": 1}, "next_configuration_eV": 0.17, "starts_tried": 15}, {"distance_Å": 2.0, "screening": -0.000781, "electrons": "33 σ, 34 π, 16 δ, 4 φ", "spin": 3, "S²": 3.75, "highest_filled_level_eV": -5.12, "dipole_D": 1.43, "next_configuration_eV": 0.75, "starts_tried": 15}]}, "convergence_with_the_basis": [{"distance_Å": 0.3, "r²SCAN_eV": {"double_zeta": 2688.4, "triple_zeta": 2679.2, "quadruple_zeta": 2677.6}, "triple_over_quadruple_in_%": 0.1}, {"distance_Å": 0.7, "r²SCAN_eV": {"double_zeta": 238.1, "triple_zeta": 234.8, "quadruple_zeta": 234.3}, "triple_over_quadruple_in_%": 0.2}, {"distance_Å": 1.2, "r²SCAN_eV": {"double_zeta": 24.08, "triple_zeta": 23.33, "quadruple_zeta": 23.25}, "triple_over_quadruple_in_%": 0.4}, {"distance_Å": 1.6, "r²SCAN_eV": {"double_zeta": 2.331, "triple_zeta": 2.145, "quadruple_zeta": 2.124}, "triple_over_quadruple_in_%": 1.0}], "against_VASP": {"about": "How close VASP's PAW files can come. These are other runs than those above: r²SCAN without spin and with Fermi smearing of 0.3 eV, for the pair and its atoms, so that both codes treat spin and occupations alike. The values are free energies. VASP had its PBE-made files, a cubic box of 11 Å and the stated cutoff. Its error is against PySCF with all electrons, and includes those of its frozen cores, its overlapping spheres, its cutoff and its box, and that of PySCF's basis. The box's reached 3.5% in tests with Cs, at 3 eV. VASP's error is given as a percentage only where the all-electron repulsion is over 3 eV. A null is a run that didn't converge or finish, as VASP's may not where its spheres overlap far.", "values": [{"distance_Å": 0.8, "all_electrons_eV": 142.0, "VASP_eV": {"B and Pb at 400 eV": 74.32, "B and Pb_d at 400 eV": 134.1, "B_h_GW and Pb_sv_GW at 900 eV": 105.5}, "error_in_%": {"B and Pb at 400 eV": -47.7, "B and Pb_d at 400 eV": -5.6, "B_h_GW and Pb_sv_GW at 900 eV": -25.7}}, {"distance_Å": 0.9, "all_electrons_eV": 88.48, "VASP_eV": {"B and Pb at 400 eV": 55.2, "B and Pb_d at 400 eV": 89.5, "B_h_GW and Pb_sv_GW at 900 eV": 75.67}, "error_in_%": {"B and Pb at 400 eV": -37.6, "B and Pb_d at 400 eV": 1.1, "B_h_GW and Pb_sv_GW at 900 eV": -14.5}}, {"distance_Å": 1.0, "all_electrons_eV": 56.3, "VASP_eV": {"B and Pb at 400 eV": 40.73, "B and Pb_d at 400 eV": 59.27, "B_h_GW and Pb_sv_GW at 900 eV": 52.65}, "error_in_%": {"B and Pb at 400 eV": -27.6, "B and Pb_d at 400 eV": 5.3, "B_h_GW and Pb_sv_GW at 900 eV": -6.5}}, {"distance_Å": 1.1, "all_electrons_eV": 36.14, "VASP_eV": {"B and Pb at 400 eV": 29.72, "B and Pb_d at 400 eV": 38.8, "B_h_GW and Pb_sv_GW at 900 eV": 35.45}, "error_in_%": {"B and Pb at 400 eV": -17.8, "B and Pb_d at 400 eV": 7.3, "B_h_GW and Pb_sv_GW at 900 eV": -1.9}}, {"distance_Å": 1.2, "all_electrons_eV": 23.07, "VASP_eV": {"B and Pb at 400 eV": 21.26, "B and Pb_d at 400 eV": 24.81, "B_h_GW and Pb_sv_GW at 900 eV": 23.09}, "error_in_%": {"B and Pb at 400 eV": -7.8, "B and Pb_d at 400 eV": 7.6, "B_h_GW and Pb_sv_GW at 900 eV": 0.1}}, {"distance_Å": 1.3, "all_electrons_eV": 14.37, "VASP_eV": {"B and Pb at 400 eV": 14.64, "B and Pb_d at 400 eV": 15.29, "B_h_GW and Pb_sv_GW at 900 eV": 14.48}, "error_in_%": {"B and Pb at 400 eV": 1.9, "B and Pb_d at 400 eV": 6.4, "B_h_GW and Pb_sv_GW at 900 eV": 0.7}}, {"distance_Å": 1.4, "all_electrons_eV": 8.51, "VASP_eV": {"B and Pb at 400 eV": 9.453, "B and Pb_d at 400 eV": 8.904, "B_h_GW and Pb_sv_GW at 900 eV": 8.584}, "error_in_%": {"B and Pb at 400 eV": 11.1, "B and Pb_d at 400 eV": 4.6, "B_h_GW and Pb_sv_GW at 900 eV": 0.9}}, {"distance_Å": 1.5, "all_electrons_eV": 4.558, "VASP_eV": {"B and Pb at 400 eV": 5.527, "B and Pb_d at 400 eV": 4.704, "B_h_GW and Pb_sv_GW at 900 eV": 4.603}, "error_in_%": {"B and Pb at 400 eV": 21.3, "B and Pb_d at 400 eV": 3.2, "B_h_GW and Pb_sv_GW at 900 eV": 1.0}}, {"distance_Å": 1.6, "all_electrons_eV": 1.918, "VASP_eV": {"B and Pb at 400 eV": 2.702, "B and Pb_d at 400 eV": 1.97, "B_h_GW and Pb_sv_GW at 900 eV": 1.95}}, {"distance_Å": 1.8, "all_electrons_eV": -0.926, "VASP_eV": {"B and Pb at 400 eV": -0.522, "B and Pb_d at 400 eV": -0.915, "B_h_GW and Pb_sv_GW at 900 eV": -0.906}}, {"distance_Å": 2.0, "all_electrons_eV": -2.039, "VASP_eV": {"B and Pb at 400 eV": -1.845, "B and Pb_d at 400 eV": -2.033, "B_h_GW and Pb_sv_GW at 900 eV": -2.027}}]}, "run_times": ["a free atom's levels in PySCF, in r²SCAN and then Hartree–Fock, to choose its frozen core, 2 runs (1 atoms): 2 to 9 s each on 16 vCPUs (AMD EPYC).", "all-electron runs of a free atom in PySCF: a search of its configurations in r²SCAN, and then LDA, PBE0, ωB97M-V, Hartree–Fock, MP2 and CCSD(T), 2 runs (1 atoms): 5 to 93 s each on 16 vCPUs (AMD EPYC).", "all-electron runs of the pair at each distance in PySCF: a search of its configurations in r²SCAN, and then LDA, PBE0, ωB97M-V, Hartree–Fock, MP2 and CCSD(T) (2 atoms): 1,504 s on 32 vCPUs (AMD EPYC).", "a search of the pair's configurations, in all-electron Hartree–Fock in PySCF (2 atoms): 1,094 s on 16 vCPUs (AMD EPYC).", "all-electron r²SCAN single points without spin in PySCF, of the pair and its atoms (2 atoms): 58 s on 16 vCPUs (AMD EPYC)."]}